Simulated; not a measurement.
{"defect": "a vacancy of Ti", "place": "4.4 Å inside the electrode from interface 1", "stack": "monoclinic HfO₂(010) between TiN(001) electrodes with 7.5 more O per nm²", "series": ["A vacancy of Ti, in a stack of monoclinic HfO₂(010) between TiN(001) electrodes with 7.5 more O per nm², by its depth"], "model": "The clean cell has 304 atoms and an area of 107 Å², with sides of 10.6 and 10.7 Å. It repeats the electrode and the oxide with no vacuum, so it's a shorted capacitor with two interfaces, whose outer planes of metal are 21.9 Å apart. The electrode is 5 atomic planes of rock-salt TiN(001). It's strained by +2.5% and −3.0% in the plane, to fit the oxide, which has r²SCAN's lattice. The oxide has 8 O atoms beyond its formula for each interface. From interface 1 to 2, its planes of 8 cations have 16, 16, 16, 16, 16, 16, 16 and 16 O atoms before, between and after them. The learned potential PET-MAD annealed its faces from 2200 K, with springs that kept the electrode whole and the layers from mixing. r²SCAN took the lowest of 3 such stacks, tried 14 local disturbances on it (none of the last round lowered it by over 0.06 eV), and relaxed its atoms and period. It is one model, and a real interface has many structures.", "method": "Plane-wave PAW DFT, with waves that fade out about a cutoff of 510 eV and end at 561, a shifted 2×2×1 k-mesh and 0.2 eV of Gaussian smearing, extrapolated to none. The meta-GGA r²SCAN relaxed all the atoms. The screened hybrid HSE06, the meta-GGA LAK and the GGA PBEsol are single points on its structures. Each functional's last run had a search for lower electronic states, and a free spin unless a note says otherwise. A hybrid gives the oxide the widest gap of these, and is the least suited to the metal. The learned potential PET-MAD relaxed 19 starts at this site. r²SCAN relaxed 1 of the resulting forms. Before r²SCAN's lowest form was chosen, another learned potential relaxed 64 distortions of the best so far, which gave no new form to try. The lattice is the clean stack's. Every formation energy includes r²SCAN's step to a 4×4×1 mesh, which is +0.15 eV. The oxide's band edges are its bulk's in the same functional, lined up by the potential at its inner atoms. The cell is neutral, so any charge on the defect comes from the electrodes, whose Fermi level sets it. Every value is for this cell's 9.4 × 10¹³ defects per cm², with no correction to a lone defect. Inside the oxide that density favours smaller charges, lowers a positive defect's levels and raises a negative one's. No value has vibrations or temperature.", "known_errors": "Against 10 measured barriers for electrons, in stacks with stoichiometric interfaces, HSE06 was 1.34 eV off on average (42% of their size), mostly too low. That failed our check, as it did no better between like cases than predicting no change. Against 8 measured barriers for electrons, in stacks with oxidised interfaces, HSE06 was 0.80 eV off on average (25% of their size), mostly too low. That failed our check, as it did no better between like cases than predicting no change. A defect's shift of the barrier had the measured sign in 9 of 9 cases in HSE06, as a median over sites, though 7 of those medians were under 0.1 eV. No formation energy or size of a shift was checked. Where this model's barriers differ from a real gate's, a defect inside the oxide can take another charge there, and its energy differs by about its charge times that. In r²SCAN, doubling the cell's area (at one k-point) lowered the formation energies of charged defects inside the oxide by 0.07 to 0.21 eV in HfO₂ (four cases, averaging 3.5% of their mean size) and by 0.4 to 0.5 eV in SiO₂ (three, 23%). It moved two in amorphous Al₂O₃ by −0.1 and +0.7 eV, the second of which had rebuilt the small cell's glass, and two at an interface by up to 0.06 eV. A harder search, from other random starts, agreed within 0.02 eV in 22 of 23 sampled cases, and lowered one O vacancy in a glass by 1.4 eV (23%). Both used only PET-MAD. Further starts from another learned potential lowered 5 of 50 cases by over 0.1 eV, by a median of 0.4 eV (19%) and up to 4.8, and the method says whether this case had those. No search annealed, so a lower form can still be missed, above all in a glass.", "notes": ["In HSE06 the spins of far atoms differ from the clean stack's, which adds noise to that energy."], "conventions": "A formation energy exchanges atoms with hcp Ti. A solid element has its r²SCAN structure and no spin, and a hybrid's energy for a metal is a doubtful zero. Edges and peaks count from the Fermi level, and the near atoms' places from the defect, with z rising through the oxide from interface 1 to 2. The barrier runs from the Fermi level to the oxide's conduction edge. The bands' shift fades towards a far electrode because the two are shorted. The barrier's shift follows that of the bands back to the nearer interface, and a positive one raises the electrode's effective work function.", "the_site_in_the_clean_stack_in_r²SCAN": [{"atom": "Ti67", "bonds_angstrom": ["N 2.10", "N 2.11", "N 2.12", "N 2.12", "N 2.13", "N 2.13"], "bader_charge": 1.86}], "formation_energy_eV": {"HSE06": 3.56, "LAK": 3.04, "r²SCAN": 3.8, "PBEsol": 4.33}, "electron_barrier_of_the_clean_interface_eV": {"HSE06": 2.23, "LAK": 2.04, "r²SCAN": 1.93, "PBEsol": 1.67}, "shift_of_that_barrier_eV": {"HSE06": 0.03, "LAK": 0.03, "r²SCAN": 0.03, "PBEsol": 0.03}, "agreement_of_the_functionals": {"formation_energy": "the same sign in all, with a spread of 1.29 eV, or 35% of its mean size", "shift_of_the_barrier": "the same sign in all, with a spread of 0.00 eV"}, "relaxed_structure": {"r²SCAN": {"bonds_angstrom": {"N69": {"Ti71": 2.05, "Ti72": 2.06, "Ti96": 2.1, "Ti62": 2.12, "Ti48": 2.12}, "N83": {"Ti96": 2.05, "Ti76": 2.05, "Ti77": 2.08, "Ti95": 2.1, "Ti115": 2.15}, "N49": {"Ti56": 2.05, "Ti55": 2.08, "Ti66": 2.1, "Ti76": 2.11, "Ti28": 2.12}, "N35": {"Ti29": 2.05, "Ti28": 2.05, "Ti48": 2.06, "Ti47": 2.07, "Ti19": 2.39}, "N50": {"Ti56": 2.06, "Ti77": 2.07, "Ti57": 2.08, "Ti29": 2.09, "Ti62": 2.1}, "N68": {"Ti71": 2.04, "Ti66": 2.08, "Ti70": 2.09, "Ti47": 2.11, "Ti95": 2.14}}, "distances_across_the_vacancy_angstrom": {"N69–N68": {"now": 2.97, "clean": 2.9}, "N49–N50": {"now": 2.97, "clean": 2.9}, "N49–N35": {"now": 3.12, "clean": 2.97}, "N83–N49": {"now": 3.07, "clean": 2.98}, "N69–N35": {"now": 3.13, "clean": 2.98}, "N35–N50": {"now": 3.14, "clean": 2.98}}, "largest_move_of_a_host_atom_angstrom": {"within 5 Å": 0.14, "beyond": 0.07}, "near_atoms_angstrom": {"N69": [-2.11, 0.46, -0.03], "N83": [0.02, -0.01, 2.17], "N49": [2.14, -0.48, -0.01], "N68": [0.3, 2.19, -0.04], "N50": [-0.28, -2.2, -0.01], "N35": [0.03, -0.04, -2.26], "Ti66": [2.3, 1.62, -0.03], "Ti62": [-2.3, -1.65, -0.04], "Ti96": [-1.99, 0.37, 2.07], "Ti77": [-0.3, -2.05, 2.05], "Ti48": [-1.98, 0.39, -2.15], "Ti76": [2.03, -0.41, 2.1], "Ti29": [-0.26, -2.06, -2.1], "Ti47": [0.28, 2.02, -2.14], "Ti95": [0.29, 2.07, 2.09], "Ti28": [2.03, -0.46, -2.13], "Ti71": [-1.72, 2.47, -0.03], "Ti56": [1.77, -2.5, 0.01], "Ti72": [-4.14, 0.84, -0.01], "Ti55": [4.18, -0.91, 0.0], "Ti70": [0.57, 4.26, -0.05], "Ti57": [-0.61, -4.26, -0.02], "Ti115": [-0.02, 0.01, 4.32], "Ti19": [0.09, -0.15, -4.65]}}}, "electrons": {"HSE06": {"oxide_edges_nearest_the_defect_in_the_clean_stack_eV": {"valence": -3.45, "conduction": 2.23}, "bader_charges": {"N69": -1.75, "N83": -1.7, "N49": -1.73, "N35": -1.67, "N50": -1.75, "N68": -1.73}, "their_changes_from_the_clean_stack": {"N69": 0.13, "N83": 0.13, "N49": 0.13, "N35": 0.11, "N50": 0.14, "N68": 0.13}, "spin_on_the_near_atoms_muB": 0.01, "shift_of_the_oxide's_bands_eV_by_distance_from_that_interface": {"4 Å": 0.03, "8 Å": 0.04, "11 Å": 0.05, "14 Å": 0.06, "17 Å": 0.06}}, "LAK": {"oxide_edges_nearest_the_defect_in_the_clean_stack_eV": {"valence": -2.76, "conduction": 2.04}, "bader_charges": {"N69": -1.76, "N83": -1.72, "N49": -1.75, "N35": -1.68, "N50": -1.76, "N68": -1.74}, "their_changes_from_the_clean_stack": {"N69": 0.13, "N83": 0.13, "N49": 0.14, "N35": 0.11, "N50": 0.14, "N68": 0.14}, "spin_on_the_near_atoms_muB": 0.0, "shift_of_the_oxide's_bands_eV_by_distance_from_that_interface": {"4 Å": 0.03, "8 Å": 0.04, "11 Å": 0.05, "14 Å": 0.05, "17 Å": 0.05}}, "r²SCAN": {"oxide_edges_nearest_the_defect_in_the_clean_stack_eV": {"valence": -2.65, "conduction": 1.93}, "bader_charges": {"N69": -1.7, "N83": -1.66, "N49": -1.69, "N35": -1.62, "N50": -1.7, "N68": -1.69}, "their_changes_from_the_clean_stack": {"N69": 0.13, "N83": 0.13, "N49": 0.13, "N35": 0.11, "N50": 0.14, "N68": 0.13}, "spin_on_the_near_atoms_muB": 0.0, "shift_of_the_oxide's_bands_eV_by_distance_from_that_interface": {"4 Å": 0.03, "8 Å": 0.04, "11 Å": 0.04, "14 Å": 0.05, "17 Å": 0.05}}, "PBEsol": {"oxide_edges_nearest_the_defect_in_the_clean_stack_eV": {"valence": -2.3, "conduction": 1.67}, "bader_charges": {"N69": -1.6, "N83": -1.56, "N49": -1.59, "N35": -1.53, "N50": -1.6, "N68": -1.59}, "their_changes_from_the_clean_stack": {"N69": 0.13, "N83": 0.13, "N49": 0.13, "N35": 0.1, "N50": 0.13, "N68": 0.13}, "spin_on_the_near_atoms_muB": 0.0, "shift_of_the_oxide's_bands_eV_by_distance_from_that_interface": {"4 Å": 0.03, "8 Å": 0.03, "11 Å": 0.04, "14 Å": 0.04, "17 Å": 0.04}}}, "run_times": ["search of the defect's forms with the learned potential PET-MAD (303 atoms): 236 s on 16 vCPUs (AMD EPYC).", "relaxation with r²SCAN, 2 runs (303 to 304 atoms): 142 to 738 s each on 16 vCPUs (AMD EPYC, AMD EPYC 9755).", "single point with r²SCAN, 4 runs (303 to 304 atoms): 328 to 1,785 s each on 32 vCPUs (AMD EPYC, AMD EPYC 9755).", "relaxations with a learned potential, and not DFT (303 atoms): 10 s on one shared H100.", "single point with HSE06 (304 atoms): 545 s on one H200.", "run in the DFT code that needed a larger machine (303 atoms): 1,664 s on 60 vCPUs (AMD EPYC).", "single point with HSE06 (303 atoms): 1,186 s on one H100.", "single point with LAK, 2 runs (303 to 304 atoms): 719 to 2,034 s each on 32 vCPUs (AMD EPYC, AMD EPYC 9755).", "single point with PBEsol, 2 runs (303 to 304 atoms): 434 to 1,384 s each on 32 vCPUs (AMD EPYC, AMD EPYC 9755)."]}